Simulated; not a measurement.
{"material": "amorphous Sr₀.₇Mg₀.₃O₁ on GaN", "family": "amorphous insulators on GaN and silicon carbide", "design": {"channel": "GaN", "host": "Sr", "guest": "Mg", "share": 0.3, "nitrogen": 0}, "what": "one periodic stack of amorphous Sr₀.₇Mg₀.₃O₁ and GaN(0001), with two interfaces", "formula": "Ga120Mg17Sr40H18N120O66", "method": "Quenched from the melt with the learned potential PET-MAD, and partly relaxed in r²SCAN with the channel's inner planes held. The barriers use this stack's line-up, HSE06 edges for the channel, and dielectric-dependent PBE0 edges for the vibrating glass. The channel is two mirrored halves, whose backs are capped with hydrogen and face each other across a gap.", "check_against_measurements": {"summary": "Barriers for holes were compared with 18 photoemission values from three groups, mostly of simple oxides on GaN. A change of insulator within one group's values was 0.63 eV off, against 1.03 eV for predicting no change, but among the metal oxides alone it was hardly better than predicting no change. Barriers for electrons failed the same check (1.6 eV off, no better than no change), and oxynitrides, the interface's own dipole and the other properties are unchecked.", "properties": {"barrier for holes": {"bar": "missed, with an error in a change of 0.63 eV, where 0.5 was allowed and predicting no change gives 1.03", "least_change_taken_as_resolved": "0.65 eV"}}, "failed": {"barrier for electrons": "an error in a change of 1.63 eV, against a bar of 0.50 and 1.60 for predicting no change"}}, "known_limit": "Against 12 measured cases on GaN and SiC, ten of this method's conduction edges were within about 0.8 eV, as often high as low. MgO's was about 3 eV too low, and that of an oxide of Al and Ti 1.5 eV too high. So a change in the barrier for electrons between insulators was no better than predicting none.", "caveats": ["By our own rule, a cell is partly crystallised if its cations' strongest Bragg peak is over half a perfect crystal's. Glassy ones have 0.15 to 0.4 of it, and some lie between.", "The hybrid's gaps of these glasses can miss those of real films by about 2 eV either way. Silica's is 9.9 eV against a measured 8.9 (Afanas'ev and Stesmans, 2000), and MgO's barriers on GaN are 2.3 eV for holes and 0.1 for electrons, against a measured 1.2 and 2.8 (Supardan and colleagues, 2019)."], "quench_ps": 13.8, "partly_crystallised": false, "strongest_bragg_peak_of_the_cations": 0.262, "barriers_ev": {"electrons": 0.919, "holes": 0.563}, "r2scan_gap_at_one_k_point_ev": 1.938, "largest_force_left_ev_angstrom": 0.6, "structure_from_learned_potential": {"lattice_angstrom": [[9.567, 5.524, 0.0], [-9.567, 5.524, 0.0], [0.0, 0.0, 50.562]], "sites_fractional": [["Ga", 0.0177, 0.4979, 0.5561], ["Ga", 0.1589, 0.829, 0.5563], ["Ga", 0.9966, 0.9944, 0.557], ["Ga", 0.1627, 0.3312, 0.548], ["Ga", 0.3366, 0.6793, 0.5556], ["Ga", 0.3381, 0.174, 0.5576], ["Ga", 0.4914, 0.503, 0.5561], ["Ga", 0.6739, 0.8331, 0.5573], ["Ga", 0.4943, 0.0008, 0.5414], ["Ga", 0.6614, 0.3274, 0.556], ["Ga", 0.8224, 0.6503, 0.5573], ["Ga", 0.8334, 0.1642, 0.556], ["N", 0.1691, 0.6712, 0.5419], ["N", 0.3259, 0.0011, 0.5421], ["N", 0.1666, 0.1643, 0.5429], ["N", 0.3274, 0.5044, 0.542], ["N", 0.5061, 0.8371, 0.5414], ["N", 0.4995, 0.3383, 0.5427], ["N", 0.6625, 0.6638, 0.543], ["N", 0.8355, 0.9998, 0.5426], ["N", 0.6665, 0.166, 0.541], ["N", 0.8392, 0.491, 0.5441], ["N", 0.9898, 0.8242, 0.5433], ["N", 0.9949, 0.3262, 0.5405], ["Ga", 0.1666, 0.6672, 0.5038], ["Ga", 0.3269, 0.9999, 0.5025], ["Ga", 0.1661, 0.1641, 0.5035], ["Ga", 0.3345, 0.5018, 0.503], ["Ga", 0.5014, 0.8293, 0.5024], ["Ga", 0.5001, 0.3342, 0.5043], ["Ga", 0.667, 0.6664, 0.5044], ["Ga", 0.8337, 0.9998, 0.5043], ["Ga", 0.6716, 0.1715, 0.5023], ["Ga", 0.8348, 0.4996, 0.5049], ["Ga", 0.9973, 0.8313, 0.5046], ["Ga", 0.9979, 0.3329, 0.5024], ["N", 0.0, 0.5, 0.4909], ["N", 0.1667, 0.8333, 0.4909], ["N", 0.0, 0.0, 0.4909], ["N", 0.1667, 0.3333, 0.4909], ["N", 0.3333, 0.6667, 0.4909], ["N", 0.3333, 0.1667, 0.4909], ["N", 0.5, 0.5, 0.4909], ["N", 0.6667, 0.8333, 0.4909], ["N", 0.5, 0.0, 0.4909], ["N", 0.6667, 0.3333, 0.4909], ["N", 0.8333, 0.6667, 0.4909], ["N", 0.8333, 0.1667, 0.4909], ["Ga", 0.0, 0.5, 0.4522], ["Ga", 0.1667, 0.8333, 0.4522], ["Ga", 0.0, 0.0, 0.4522], ["Ga", 0.1667, 0.3333, 0.4522], ["Ga", 0.3333, 0.6667, 0.4522], ["Ga", 0.3333, 0.1667, 0.4522], ["Ga", 0.5, 0.5, 0.4522], ["Ga", 0.6667, 0.8333, 0.4522], ["Ga", 0.5, 0.0, 0.4522], ["Ga", 0.6667, 0.3333, 0.4522], ["Ga", 0.8333, 0.6667, 0.4522], ["Ga", 0.8333, 0.1667, 0.4522], ["N", 0.1667, 0.6667, 0.4395], ["N", 0.3333, 1.0, 0.4395], ["N", 0.1667, 0.1667, 0.4395], ["N", 0.3333, 0.5, 0.4395], ["N", 0.5, 0.8333, 0.4395], ["N", 0.5, 0.3333, 0.4395], ["N", 0.6667, 0.6667, 0.4395], ["N", 0.8333, 1.0, 0.4395], ["N", 0.6667, 0.1667, 0.4395], ["N", 0.8333, 0.5, 0.4395], ["N", 0.0, 0.8333, 0.4395], ["N", 1.0, 0.3333, 0.4395], ["Ga", 0.1667, 0.6667, 0.4008], ["Ga", 0.3333, 1.0, 0.4008], ["Ga", 0.1667, 0.1667, 0.4008], ["Ga", 0.3333, 0.5, 0.4008], ["Ga", 0.5, 0.8333, 0.4008], ["Ga", 0.5, 0.3333, 0.4008], ["Ga", 0.6667, 0.6667, 0.4008], ["Ga", 0.8333, 1.0, 0.4008], ["Ga", 0.6667, 0.1667, 0.4008], ["Ga", 0.8333, 0.5, 0.4008], ["Ga", 0.0, 0.8333, 0.4008], ["Ga", 1.0, 0.3333, 0.4008], ["N", 0.0, 0.5, 0.3882], ["N", 0.1667, 0.8333, 0.3882], ["N", 0.0, 0.0, 0.3882], ["N", 0.1667, 0.3333, 0.3882], ["N", 0.3333, 0.6667, 0.3882], ["N", 0.3333, 0.1667, 0.3882], ["N", 0.5, 0.5, 0.3882], ["N", 0.6667, 0.8333, 0.3882], ["N", 0.5, 0.0, 0.3882], ["N", 0.6667, 0.3333, 0.3882], ["N", 0.8333, 0.6667, 0.3882], ["N", 0.8333, 0.1667, 0.3882], ["Ga", 0.0, 0.5, 0.3495], ["Ga", 0.1667, 0.8333, 0.3495], ["Ga", 0.0, 0.0, 0.3495], ["Ga", 0.1667, 0.3333, 0.3495], ["Ga", 0.3333, 0.6667, 0.3495], ["Ga", 0.3333, 0.1667, 0.3495], ["Ga", 0.5, 0.5, 0.3495], ["Ga", 0.6667, 0.8333, 0.3495], ["Ga", 0.5, 0.0, 0.3495], ["Ga", 0.6667, 0.3333, 0.3495], ["Ga", 0.8333, 0.6667, 0.3495], ["Ga", 0.8333, 0.1667, 0.3495], ["N", 0.1667, 0.6667, 0.3368], ["N", 0.3333, 1.0, 0.3368], ["N", 0.1667, 0.1667, 0.3368], ["N", 0.3333, 0.5, 0.3368], ["N", 0.5, 0.8333, 0.3368], ["N", 0.5, 0.3333, 0.3368], ["N", 0.6667, 0.6667, 0.3368], ["N", 0.8333, 1.0, 0.3368], ["N", 0.6667, 0.1667, 0.3368], ["N", 0.8333, 0.5, 0.3368], ["N", 0.0, 0.8333, 0.3368], ["N", 1.0, 0.3333, 0.3368], ["H", 0.3333, 1.0, 0.3166], ["H", 0.1667, 0.1667, 0.3166], ["H", 0.3333, 0.5, 0.3166], ["H", 0.5, 0.8333, 0.3166], ["H", 0.6667, 0.6667, 0.3166], ["H", 0.6667, 0.1667, 0.3166], ["H", 0.8333, 0.5, 0.3166], ["H", 0.0, 0.8333, 0.3166], ["H", 1.0, 0.3333, 0.3166], ["Ga", 0.0068, 0.5007, 0.9951], ["Ga", 0.1667, 0.8388, 0.997], ["Ga", 0.0072, 0.9988, 0.999], ["Ga", 0.171, 0.3315, 0.0061], ["Ga", 0.3391, 0.6676, 0.9959], ["Ga", 0.3367, 0.1871, 0.0035], ["Ga", 0.4817, 0.4785, 0.0018], ["Ga", 0.6666, 0.8271, 0.0081], ["Ga", 0.5, 0.0037, 0.9976], ["Ga", 0.6689, 0.3306, 0.999], ["Ga", 0.8359, 0.6645, 0.9981], ["Ga", 0.8317, 0.1575, 0.9988], ["N", 0.1728, 0.6708, 0.0097], ["N", 0.3335, 0.0097, 0.0109], ["N", 0.1627, 0.1635, 0.0155], ["N", 0.3316, 0.5046, 0.014], ["N", 0.5005, 0.834, 0.0119], ["N", 0.5113, 0.3351, 0.0158], ["N", 0.6576, 0.6534, 0.0115], ["N", 0.8368, 0.9942, 0.013], ["N", 0.6693, 0.1636, 0.0121], ["N", 0.8398, 0.4985, 0.0109], ["N", 0.9995, 0.831, 0.0126], ["N", 0.9996, 0.3297, 0.0111], ["Ga", 0.1669, 0.667, 0.0493], ["Ga", 0.3328, 0.0003, 0.0504], ["Ga", 0.1658, 0.1649, 0.0533], ["Ga", 0.3342, 0.5027, 0.0524], ["Ga", 0.4971, 0.8334, 0.0514], ["Ga", 0.5023, 0.3333, 0.0531], ["Ga", 0.6665, 0.6626, 0.0518], ["Ga", 0.8364, 0.002, 0.052], ["Ga", 0.6664, 0.1663, 0.0506], ["Ga", 0.8347, 0.4995, 0.0499], ["Ga", 0.0006, 0.8329, 0.0507], ["Ga", 0.9983, 0.3339, 0.0509], ["N", 0.0, 0.5, 0.064], ["N", 0.1667, 0.8333, 0.064], ["N", 0.0, 0.0, 0.064], ["N", 0.1667, 0.3333, 0.064], ["N", 0.3333, 0.6667, 0.064], ["N", 0.3333, 0.1667, 0.064], ["N", 0.5, 0.5, 0.064], ["N", 0.6667, 0.8333, 0.064], ["N", 0.5, 0.0, 0.064], ["N", 0.6667, 0.3333, 0.064], ["N", 0.8333, 0.6667, 0.064], ["N", 0.8333, 0.1667, 0.064], ["Ga", 0.0, 0.5, 0.1027], ["Ga", 0.1667, 0.8333, 0.1027], ["Ga", 0.0, 0.0, 0.1027], ["Ga", 0.1667, 0.3333, 0.1027], ["Ga", 0.3333, 0.6667, 0.1027], ["Ga", 0.3333, 0.1667, 0.1027], ["Ga", 0.5, 0.5, 0.1027], ["Ga", 0.6667, 0.8333, 0.1027], ["Ga", 0.5, 0.0, 0.1027], ["Ga", 0.6667, 0.3333, 0.1027], ["Ga", 0.8333, 0.6667, 0.1027], ["Ga", 0.8333, 0.1667, 0.1027], ["N", 0.1667, 0.6667, 0.1154], ["N", 0.3333, 1.0, 0.1154], ["N", 0.1667, 0.1667, 0.1154], ["N", 0.3333, 0.5, 0.1154], ["N", 0.5, 0.8333, 0.1154], ["N", 0.5, 0.3333, 0.1154], ["N", 0.6667, 0.6667, 0.1154], ["N", 0.8333, 1.0, 0.1154], ["N", 0.6667, 0.1667, 0.1154], ["N", 0.8333, 0.5, 0.1154], ["N", 0.0, 0.8333, 0.1154], ["N", 1.0, 0.3333, 0.1154], ["Ga", 0.1667, 0.6667, 0.1541], ["Ga", 0.3333, 1.0, 0.1541], ["Ga", 0.1667, 0.1667, 0.1541], ["Ga", 0.3333, 0.5, 0.1541], ["Ga", 0.5, 0.8333, 0.1541], ["Ga", 0.5, 0.3333, 0.1541], ["Ga", 0.6667, 0.6667, 0.1541], ["Ga", 0.8333, 1.0, 0.1541], ["Ga", 0.6667, 0.1667, 0.1541], ["Ga", 0.8333, 0.5, 0.1541], ["Ga", 0.0, 0.8333, 0.1541], ["Ga", 1.0, 0.3333, 0.1541], ["N", 0.0, 0.5, 0.1668], ["N", 0.1667, 0.8333, 0.1668], ["N", 0.0, 0.0, 0.1668], ["N", 0.1667, 0.3333, 0.1668], ["N", 0.3333, 0.6667, 0.1668], ["N", 0.3333, 0.1667, 0.1668], ["N", 0.5, 0.5, 0.1668], ["N", 0.6667, 0.8333, 0.1668], ["N", 0.5, 0.0, 0.1668], ["N", 0.6667, 0.3333, 0.1668], ["N", 0.8333, 0.6667, 0.1668], ["N", 0.8333, 0.1667, 0.1668], ["Ga", 0.0, 0.5, 0.2055], ["Ga", 0.1667, 0.8333, 0.2055], ["Ga", 0.0, 0.0, 0.2055], ["Ga", 0.1667, 0.3333, 0.2055], ["Ga", 0.3333, 0.6667, 0.2055], ["Ga", 0.3333, 0.1667, 0.2055], ["Ga", 0.5, 0.5, 0.2055], ["Ga", 0.6667, 0.8333, 0.2055], ["Ga", 0.5, 0.0, 0.2055], ["Ga", 0.6667, 0.3333, 0.2055], ["Ga", 0.8333, 0.6667, 0.2055], ["Ga", 0.8333, 0.1667, 0.2055], ["N", 0.1667, 0.6667, 0.2181], ["N", 0.3333, 1.0, 0.2181], ["N", 0.1667, 0.1667, 0.2181], ["N", 0.3333, 0.5, 0.2181], ["N", 0.5, 0.8333, 0.2181], ["N", 0.5, 0.3333, 0.2181], ["N", 0.6667, 0.6667, 0.2181], ["N", 0.8333, 1.0, 0.2181], ["N", 0.6667, 0.1667, 0.2181], ["N", 0.8333, 0.5, 0.2181], ["N", 0.0, 0.8333, 0.2181], ["N", 1.0, 0.3333, 0.2181], ["H", 0.3333, 1.0, 0.2383], ["H", 0.1667, 0.1667, 0.2383], ["H", 0.3333, 0.5, 0.2383], ["H", 0.5, 0.8333, 0.2383], ["H", 0.6667, 0.6667, 0.2383], ["H", 0.6667, 0.1667, 0.2383], ["H", 0.8333, 0.5, 0.2383], ["H", 0.0, 0.8333, 0.2383], ["H", 1.0, 0.3333, 0.2383], ["O", 0.6216, 0.2883, 0.5913], ["Sr", 0.5839, 0.0161, 0.6777], ["O", 0.0175, 0.8396, 0.7162], ["Mg", 0.2762, 0.5118, 0.6018], ["O", 0.6356, 0.3164, 0.9637], ["O", 0.6736, 0.2856, 0.7699], ["Sr", 0.5668, 0.9823, 0.596], ["Mg", 0.8711, 0.12, 0.8889], ["O", 0.4817, 0.1785, 0.6798], ["Sr", 0.5759, 0.8683, 0.7385], ["Sr", 0.8469, 0.3949, 0.6109], ["O", 0.0246, 0.4861, 0.9591], ["Mg", 0.0249, 0.335, 0.8394], ["Mg", 0.262, 0.6403, 0.8502], ["O", 0.8213, 0.1194, 0.9633], ["Sr", 0.8059, 0.1519, 0.7682], ["O", 0.6453, 0.9157, 0.7901], ["Mg", 0.948, 0.0815, 0.9415], ["Sr", 0.9261, 0.5378, 0.8798], ["Sr", 0.1633, 0.5122, 0.7787], ["O", 0.1551, 0.8341, 0.592], ["Sr", 0.2396, 0.0112, 0.6921], ["O", 0.3328, 0.4158, 0.7013], ["Mg", 0.1853, 0.8666, 0.8835], ["O", 0.1008, 0.5323, 0.8297], ["Sr", 0.9672, 0.6205, 0.6917], ["O", 0.0031, 0.7745, 0.9045], ["O", 0.4803, 0.9158, 0.6377], ["O", 0.7722, 0.5872, 0.5916], ["Sr", 0.2, 0.7048, 0.9362], ["O", 0.8173, 0.1716, 0.5915], ["Sr", 0.827, 0.4275, 0.8104], ["Sr", 0.016, 0.3846, 0.659], ["Mg", 0.336, 0.3588, 0.7378], ["O", 0.4093, 0.9413, 0.7199], ["O", 0.5226, 0.9715, 0.8441], ["O", 0.9988, 0.5972, 0.775], ["O", 0.7502, 0.2559, 0.6518], ["O", 0.4623, 0.2888, 0.8585], ["O", 0.3356, 0.1714, 0.5933], ["Sr", 0.4617, 0.1454, 0.632], ["O", 0.2076, 0.989, 0.6436], ["O", 0.0558, 0.034, 0.9643], ["O", 0.1582, 0.8542, 0.9611], ["O", 0.83, 0.9349, 0.8614], ["Sr", 0.5533, 0.816, 0.8769], ["Sr", 0.0358, 0.0322, 0.8272], ["Mg", 0.845, 0.8094, 0.8929], ["O", 0.8765, 0.6155, 0.8413], ["Sr", 0.6261, 0.9035, 0.9441], ["O", 0.4824, 0.984, 0.9622], ["Sr", 0.7108, 0.6786, 0.838], ["O", 0.6171, 0.4977, 0.8041], ["Mg", 0.6563, 0.3519, 0.6691], ["O", 0.9922, 0.5963, 0.6455], ["O", 0.7378, 0.7306, 0.7428], ["O", 0.9198, 0.2593, 0.806], ["O", 0.8618, 0.0386, 0.7321], ["O", 0.3527, 0.3312, 0.9762], ["Sr", 0.5686, 0.6452, 0.7761], ["O", 0.0675, 0.4786, 0.7025], ["Mg", 0.1783, 0.0095, 0.6065], ["Sr", 0.8108, 0.2996, 0.9375], ["O", 0.4361, 0.6687, 0.8331], ["O", 0.3304, 0.0318, 0.9019], ["Sr", 0.5918, 0.5786, 0.7059], ["O", 0.5577, 0.411, 0.6428], ["O", 0.6799, 0.8553, 0.5929], ["O", 0.841, 0.8993, 0.9253], ["O", 0.5268, 0.4301, 0.7483], ["Mg", 0.5294, 0.3348, 0.781], ["Sr", 0.5725, 0.1557, 0.8827], ["Sr", 0.2307, 0.7388, 0.6266], ["O", 0.2334, 0.7058, 0.8839], ["Sr", 0.7974, 0.5409, 0.749], ["O", 0.0471, 0.9534, 0.7789], ["O", 0.1462, 0.2567, 0.8458], ["O", 0.084, 0.4757, 0.5888], ["Sr", 0.0793, 0.7469, 0.8145], ["O", 0.0337, 0.2207, 0.9139], ["Sr", 0.2158, 0.8762, 0.7541], ["Mg", 0.1921, 0.1478, 0.7696], ["O", 0.0083, 0.9928, 0.5929], ["Sr", 0.9245, 0.7527, 0.6228], ["Sr", 0.3766, 0.3915, 0.8278], ["Sr", 0.2462, 0.4015, 0.9398], ["O", 0.2786, 0.1466, 0.7351], ["Sr", 0.8851, 0.0492, 0.6233], ["O", 0.7927, 0.8291, 0.6467], ["Sr", 0.3648, 0.0996, 0.946], ["Sr", 0.7543, 0.0639, 0.8319], ["Sr", 0.3168, 0.628, 0.7035], ["O", 0.3662, 0.6491, 0.9603], ["O", 0.3139, 0.8546, 0.7968], ["O", 0.6538, 0.6423, 0.8836], ["Sr", 0.2351, 0.1841, 0.8855], ["O", 0.1672, 0.308, 0.7593], ["O", 0.8277, 0.6819, 0.9631], ["Sr", 0.3799, 0.066, 0.8267], ["O", 0.1619, 0.9445, 0.849], ["O", 0.4073, 0.3769, 0.9135], ["Sr", 0.6374, 0.5019, 0.9393], ["O", 0.4483, 0.4936, 0.5918], ["O", 0.3823, 0.6352, 0.7496], ["O", 0.3434, 0.2121, 0.7958], ["Sr", 0.3055, 0.3259, 0.6575], ["O", 0.8622, 0.2608, 0.864], ["O", 0.273, 0.5144, 0.6403], ["O", 0.6757, 0.0316, 0.9039], ["O", 0.0269, 0.1687, 0.6686], ["O", 0.3677, 0.7105, 0.5909], ["O", 0.7026, 0.3946, 0.9037], ["Mg", 0.5573, 0.4323, 0.8862], ["Sr", 0.5229, 0.217, 0.7268], ["Mg", 0.9785, 0.8391, 0.9433], ["O", 0.5803, 0.7927, 0.6928], ["Mg", 0.5802, 0.4368, 0.6048], ["O", 0.7299, 0.462, 0.7018], ["Sr", 0.857, 0.9173, 0.6894], ["Mg", 0.4704, 0.8431, 0.8115], ["Sr", 0.5543, 0.7112, 0.6321], ["Sr", 0.0616, 0.258, 0.7148], ["Mg", 0.9214, 0.8973, 0.7466]]}, "structure_after_r2scan": {"lattice_angstrom": [[9.567, 5.524, 0.0], [-9.567, 5.524, 0.0], [0.0, 0.0, 50.562]], "sites_fractional": [["Ga", 0.0161, 0.4927, 0.553], ["Ga", 0.1583, 0.8276, 0.5564], ["Ga", 0.0003, 0.9987, 0.5572], ["Ga", 0.1579, 0.3421, 0.5545], ["Ga", 0.3374, 0.6768, 0.5559], ["Ga", 0.3355, 0.1741, 0.5572], ["Ga", 0.4908, 0.5021, 0.5557], ["Ga", 0.6749, 0.833, 0.5577], ["Ga", 0.492, 0.9997, 0.5415], ["Ga", 0.6604, 0.3285, 0.5564], ["Ga", 0.8267, 0.6549, 0.5572], ["Ga", 0.8324, 0.1647, 0.5554], ["N", 0.1687, 0.669, 0.5421], ["N", 0.3235, 0.9995, 0.5418], ["N", 0.1664, 0.1732, 0.5443], ["N", 0.329, 0.5054, 0.5418], ["N", 0.5064, 0.8374, 0.5416], ["N", 0.4996, 0.3377, 0.5426], ["N", 0.6643, 0.6642, 0.5432], ["N", 0.8356, 0.9996, 0.5429], ["N", 0.6639, 0.166, 0.5414], ["N", 0.8391, 0.4921, 0.5441], ["N", 0.9921, 0.8273, 0.5432], ["N", 0.9903, 0.3225, 0.5391], ["Ga", 0.1673, 0.6675, 0.5037], ["Ga", 0.3263, 0.0001, 0.5026], ["Ga", 0.1658, 0.1677, 0.505], ["Ga", 0.3329, 0.5001, 0.5038], ["Ga", 0.5014, 0.8288, 0.5028], ["Ga", 0.4998, 0.3342, 0.5043], ["Ga", 0.6667, 0.6664, 0.5046], ["Ga", 0.834, 0.9997, 0.5045], ["Ga", 0.6718, 0.1717, 0.5026], ["Ga", 0.8345, 0.4996, 0.5047], ["Ga", 0.9975, 0.8322, 0.5047], ["Ga", 0.9992, 0.3319, 0.502], ["N", 0.0, 0.5, 0.4909], ["N", 0.1667, 0.8333, 0.4909], ["N", 0.0, 0.0, 0.4909], ["N", 0.1667, 0.3333, 0.4909], ["N", 0.3333, 0.6667, 0.4909], ["N", 0.3333, 0.1667, 0.4909], ["N", 0.5, 0.5, 0.4909], ["N", 0.6667, 0.8333, 0.4909], ["N", 0.5, 0.0, 0.4909], ["N", 0.6667, 0.3333, 0.4909], ["N", 0.8333, 0.6667, 0.4909], ["N", 0.8333, 0.1667, 0.4909], ["Ga", 0.0, 0.5, 0.4522], ["Ga", 0.1667, 0.8333, 0.4522], ["Ga", 0.0, 0.0, 0.4522], ["Ga", 0.1667, 0.3333, 0.4522], ["Ga", 0.3333, 0.6667, 0.4522], ["Ga", 0.3333, 0.1667, 0.4522], ["Ga", 0.5, 0.5, 0.4522], ["Ga", 0.6667, 0.8333, 0.4522], ["Ga", 0.5, 0.0, 0.4522], ["Ga", 0.6667, 0.3333, 0.4522], ["Ga", 0.8333, 0.6667, 0.4522], ["Ga", 0.8333, 0.1667, 0.4522], ["N", 0.1667, 0.6667, 0.4395], ["N", 0.3333, 1.0, 0.4395], ["N", 0.1667, 0.1667, 0.4395], ["N", 0.3333, 0.5, 0.4395], ["N", 0.5, 0.8333, 0.4395], ["N", 0.5, 0.3333, 0.4395], ["N", 0.6667, 0.6667, 0.4395], ["N", 0.8333, 1.0, 0.4395], ["N", 0.6667, 0.1667, 0.4395], ["N", 0.8333, 0.5, 0.4395], ["N", 0.0, 0.8333, 0.4395], ["N", 1.0, 0.3333, 0.4395], ["Ga", 0.1667, 0.6667, 0.4008], ["Ga", 0.3333, 1.0, 0.4008], ["Ga", 0.1667, 0.1667, 0.4008], ["Ga", 0.3333, 0.5, 0.4008], ["Ga", 0.5, 0.8333, 0.4008], ["Ga", 0.5, 0.3333, 0.4008], ["Ga", 0.6667, 0.6667, 0.4008], ["Ga", 0.8333, 1.0, 0.4008], ["Ga", 0.6667, 0.1667, 0.4008], ["Ga", 0.8333, 0.5, 0.4008], ["Ga", 0.0, 0.8333, 0.4008], ["Ga", 1.0, 0.3333, 0.4008], ["N", 0.0, 0.5, 0.3882], ["N", 0.1667, 0.8333, 0.3882], ["N", 0.0, 0.0, 0.3882], ["N", 0.1667, 0.3333, 0.3882], ["N", 0.3333, 0.6667, 0.3882], ["N", 0.3333, 0.1667, 0.3882], ["N", 0.5, 0.5, 0.3882], ["N", 0.6667, 0.8333, 0.3882], ["N", 0.5, 0.0, 0.3882], ["N", 0.6667, 0.3333, 0.3882], ["N", 0.8333, 0.6667, 0.3882], ["N", 0.8333, 0.1667, 0.3882], ["Ga", 0.0, 0.5, 0.3495], ["Ga", 0.1667, 0.8333, 0.3495], ["Ga", 0.0, 0.0, 0.3495], ["Ga", 0.1667, 0.3333, 0.3495], ["Ga", 0.3333, 0.6667, 0.3495], ["Ga", 0.3333, 0.1667, 0.3495], ["Ga", 0.5, 0.5, 0.3495], ["Ga", 0.6667, 0.8333, 0.3495], ["Ga", 0.5, 0.0, 0.3495], ["Ga", 0.6667, 0.3333, 0.3495], ["Ga", 0.8333, 0.6667, 0.3495], ["Ga", 0.8333, 0.1667, 0.3495], ["N", 0.1667, 0.6667, 0.3368], ["N", 0.3333, 1.0, 0.3368], ["N", 0.1667, 0.1667, 0.3368], ["N", 0.3333, 0.5, 0.3368], ["N", 0.5, 0.8333, 0.3368], ["N", 0.5, 0.3333, 0.3368], ["N", 0.6667, 0.6667, 0.3368], ["N", 0.8333, 1.0, 0.3368], ["N", 0.6667, 0.1667, 0.3368], ["N", 0.8333, 0.5, 0.3368], ["N", 0.0, 0.8333, 0.3368], ["N", 1.0, 0.3333, 0.3368], ["H", 0.3333, 1.0, 0.3166], ["H", 0.1667, 0.1667, 0.3166], ["H", 0.3333, 0.5, 0.3166], ["H", 0.5, 0.8333, 0.3166], ["H", 0.6667, 0.6667, 0.3166], ["H", 0.6667, 0.1667, 0.3166], ["H", 0.8333, 0.5, 0.3166], ["H", 0.0, 0.8333, 0.3166], ["H", 1.0, 0.3333, 0.3166], ["Ga", 0.0089, 0.5004, 0.995], ["Ga", 0.1665, 0.8384, 0.9974], ["Ga", 0.0073, 0.9993, 0.9992], ["Ga", 0.1795, 0.332, 0.0031], ["Ga", 0.3401, 0.6692, 0.9964], ["Ga", 0.3338, 0.183, 0.0046], ["Ga", 0.4809, 0.482, 0.0022], ["Ga", 0.6673, 0.8285, 0.0077], ["Ga", 0.5015, 0.0048, 0.9977], ["Ga", 0.6679, 0.3319, 0.9988], ["Ga", 0.8383, 0.665, 0.9985], ["Ga", 0.8354, 0.1608, 0.9986], ["N", 0.1729, 0.6713, 0.01], ["N", 0.3346, 0.0089, 0.0113], ["N", 0.162, 0.1628, 0.0159], ["N", 0.3324, 0.5074, 0.0145], ["N", 0.502, 0.836, 0.0121], ["N", 0.5083, 0.3356, 0.0153], ["N", 0.6595, 0.6551, 0.0114], ["N", 0.8372, 0.9955, 0.0129], ["N", 0.6712, 0.166, 0.012], ["N", 0.8402, 0.498, 0.011], ["N", 0.0002, 0.8319, 0.0129], ["N", 0.0057, 0.3309, 0.0105], ["Ga", 0.1668, 0.6668, 0.0493], ["Ga", 0.3329, 1.0, 0.0505], ["Ga", 0.1653, 0.1657, 0.0532], ["Ga", 0.3331, 0.5021, 0.0523], ["Ga", 0.4973, 0.8335, 0.0513], ["Ga", 0.5023, 0.3336, 0.0529], ["Ga", 0.6665, 0.6628, 0.0516], ["Ga", 0.8365, 0.0022, 0.0518], ["Ga", 0.6669, 0.1666, 0.0504], ["Ga", 0.8351, 0.4994, 0.0498], ["Ga", 0.0007, 0.8333, 0.0508], ["Ga", 0.0003, 0.3341, 0.0501], ["N", 0.0, 0.5, 0.064], ["N", 0.1667, 0.8333, 0.064], ["N", 0.0, 0.0, 0.064], ["N", 0.1667, 0.3333, 0.064], ["N", 0.3333, 0.6667, 0.064], ["N", 0.3333, 0.1667, 0.064], ["N", 0.5, 0.5, 0.064], ["N", 0.6667, 0.8333, 0.064], ["N", 0.5, 0.0, 0.064], ["N", 0.6667, 0.3333, 0.064], ["N", 0.8333, 0.6667, 0.064], ["N", 0.8333, 0.1667, 0.064], ["Ga", 0.0, 0.5, 0.1027], ["Ga", 0.1667, 0.8333, 0.1027], ["Ga", 0.0, 0.0, 0.1027], ["Ga", 0.1667, 0.3333, 0.1027], ["Ga", 0.3333, 0.6667, 0.1027], ["Ga", 0.3333, 0.1667, 0.1027], ["Ga", 0.5, 0.5, 0.1027], ["Ga", 0.6667, 0.8333, 0.1027], ["Ga", 0.5, 0.0, 0.1027], ["Ga", 0.6667, 0.3333, 0.1027], ["Ga", 0.8333, 0.6667, 0.1027], ["Ga", 0.8333, 0.1667, 0.1027], ["N", 0.1667, 0.6667, 0.1154], ["N", 0.3333, 1.0, 0.1154], ["N", 0.1667, 0.1667, 0.1154], ["N", 0.3333, 0.5, 0.1154], ["N", 0.5, 0.8333, 0.1154], ["N", 0.5, 0.3333, 0.1154], ["N", 0.6667, 0.6667, 0.1154], ["N", 0.8333, 1.0, 0.1154], ["N", 0.6667, 0.1667, 0.1154], ["N", 0.8333, 0.5, 0.1154], ["N", 0.0, 0.8333, 0.1154], ["N", 1.0, 0.3333, 0.1154], ["Ga", 0.1667, 0.6667, 0.1541], ["Ga", 0.3333, 1.0, 0.1541], ["Ga", 0.1667, 0.1667, 0.1541], ["Ga", 0.3333, 0.5, 0.1541], ["Ga", 0.5, 0.8333, 0.1541], ["Ga", 0.5, 0.3333, 0.1541], ["Ga", 0.6667, 0.6667, 0.1541], ["Ga", 0.8333, 1.0, 0.1541], ["Ga", 0.6667, 0.1667, 0.1541], ["Ga", 0.8333, 0.5, 0.1541], ["Ga", 0.0, 0.8333, 0.1541], ["Ga", 1.0, 0.3333, 0.1541], ["N", 0.0, 0.5, 0.1668], ["N", 0.1667, 0.8333, 0.1668], ["N", 0.0, 0.0, 0.1668], ["N", 0.1667, 0.3333, 0.1668], ["N", 0.3333, 0.6667, 0.1668], ["N", 0.3333, 0.1667, 0.1668], ["N", 0.5, 0.5, 0.1668], ["N", 0.6667, 0.8333, 0.1668], ["N", 0.5, 0.0, 0.1668], ["N", 0.6667, 0.3333, 0.1668], ["N", 0.8333, 0.6667, 0.1668], ["N", 0.8333, 0.1667, 0.1668], ["Ga", 0.0, 0.5, 0.2055], ["Ga", 0.1667, 0.8333, 0.2055], ["Ga", 0.0, 0.0, 0.2055], ["Ga", 0.1667, 0.3333, 0.2055], ["Ga", 0.3333, 0.6667, 0.2055], ["Ga", 0.3333, 0.1667, 0.2055], ["Ga", 0.5, 0.5, 0.2055], ["Ga", 0.6667, 0.8333, 0.2055], ["Ga", 0.5, 0.0, 0.2055], ["Ga", 0.6667, 0.3333, 0.2055], ["Ga", 0.8333, 0.6667, 0.2055], ["Ga", 0.8333, 0.1667, 0.2055], ["N", 0.1667, 0.6667, 0.2181], ["N", 0.3333, 1.0, 0.2181], ["N", 0.1667, 0.1667, 0.2181], ["N", 0.3333, 0.5, 0.2181], ["N", 0.5, 0.8333, 0.2181], ["N", 0.5, 0.3333, 0.2181], ["N", 0.6667, 0.6667, 0.2181], ["N", 0.8333, 1.0, 0.2181], ["N", 0.6667, 0.1667, 0.2181], ["N", 0.8333, 0.5, 0.2181], ["N", 0.0, 0.8333, 0.2181], ["N", 1.0, 0.3333, 0.2181], ["H", 0.3333, 1.0, 0.2383], ["H", 0.1667, 0.1667, 0.2383], ["H", 0.3333, 0.5, 0.2383], ["H", 0.5, 0.8333, 0.2383], ["H", 0.6667, 0.6667, 0.2383], ["H", 0.6667, 0.1667, 0.2383], ["H", 0.8333, 0.5, 0.2383], ["H", 0.0, 0.8333, 0.2383], ["H", 1.0, 0.3333, 0.2383], ["O", 0.631, 0.3036, 0.5922], ["Sr", 0.5896, 0.0371, 0.6785], ["O", 0.0181, 0.8519, 0.7168], ["Mg", 0.2984, 0.5234, 0.6033], ["O", 0.6302, 0.3196, 0.9637], ["O", 0.6786, 0.3099, 0.7703], ["Sr", 0.5684, 0.9856, 0.5953], ["Mg", 0.8916, 0.1461, 0.8878], ["O", 0.4848, 0.1998, 0.6797], ["Sr", 0.5893, 0.8887, 0.7384], ["Sr", 0.8543, 0.3982, 0.611], ["O", 0.0278, 0.4888, 0.959], ["Mg", 0.0442, 0.3639, 0.8391], ["Mg", 0.2846, 0.6623, 0.852], ["O", 0.8256, 0.1253, 0.9632], ["Sr", 0.8166, 0.1832, 0.7674], ["O", 0.6573, 0.9434, 0.7899], ["Mg", 0.9504, 0.0837, 0.941], ["Sr", 0.9391, 0.5511, 0.8805], ["Sr", 0.1662, 0.5309, 0.7798], ["O", 0.1506, 0.825, 0.5921], ["Sr", 0.2459, 0.0186, 0.6919], ["O", 0.3527, 0.4514, 0.702], ["Mg", 0.1973, 0.8853, 0.8841], ["O", 0.1307, 0.561, 0.8296], ["Sr", 0.9753, 0.6338, 0.6914], ["O", 0.0156, 0.7924, 0.9051], ["O", 0.497, 0.9324, 0.6381], ["O", 0.7873, 0.5991, 0.5919], ["Sr", 0.2071, 0.7135, 0.9362], ["O", 0.8185, 0.1764, 0.5911], ["Sr", 0.8325, 0.4501, 0.8103], ["Sr", 0.0293, 0.3971, 0.6599], ["Mg", 0.3558, 0.4349, 0.7408], ["O", 0.4001, 0.9365, 0.7174], ["O", 0.5435, 0.0028, 0.8445], ["O", 0.0056, 0.6218, 0.7766], ["O", 0.7573, 0.2731, 0.6525], ["O", 0.4783, 0.3101, 0.8583], ["O", 0.3418, 0.1605, 0.5927], ["Sr", 0.4727, 0.1616, 0.6317], ["O", 0.2165, 0.9749, 0.6431], ["O", 0.0563, 0.0352, 0.9646], ["O", 0.1605, 0.8571, 0.9618], ["O", 0.8487, 0.9641, 0.8622], ["Sr", 0.5861, 0.8451, 0.8762], ["Sr", 0.0658, 0.067, 0.8255], ["Mg", 0.8593, 0.8268, 0.8934], ["O", 0.8946, 0.6333, 0.8423], ["Sr", 0.6296, 0.9134, 0.9431], ["O", 0.482, 0.987, 0.9624], ["Sr", 0.7398, 0.7083, 0.8376], ["O", 0.6351, 0.526, 0.8047], ["Mg", 0.665, 0.372, 0.6694], ["O", 0.002, 0.5987, 0.6449], ["O", 0.7455, 0.7616, 0.7442], ["O", 0.9354, 0.2907, 0.8056], ["O", 0.8701, 0.0649, 0.7317], ["O", 0.3351, 0.335, 0.9772], ["Sr", 0.5852, 0.6799, 0.7786], ["O", 0.0797, 0.4951, 0.7025], ["Mg", 0.1829, 0.0044, 0.6064], ["Sr", 0.8079, 0.3032, 0.9374], ["O", 0.4602, 0.7012, 0.8342], ["O", 0.341, 0.0502, 0.9028], ["Sr", 0.6087, 0.61, 0.7064], ["O", 0.5723, 0.4341, 0.6432], ["O", 0.6822, 0.8586, 0.5934], ["O", 0.8357, 0.896, 0.9269], ["O", 0.5373, 0.4604, 0.7494], ["Mg", 0.5389, 0.3634, 0.7816], ["Sr", 0.5798, 0.1721, 0.8829], ["Sr", 0.2448, 0.7581, 0.6288], ["O", 0.2435, 0.7237, 0.8849], ["Sr", 0.8078, 0.5728, 0.7499], ["O", 0.0592, 0.9868, 0.7784], ["O", 0.165, 0.286, 0.8464], ["O", 0.1169, 0.435, 0.5835], ["Sr", 0.1022, 0.7657, 0.8166], ["O", 0.0497, 0.2213, 0.9136], ["Sr", 0.2197, 0.9024, 0.7542], ["Mg", 0.2081, 0.1795, 0.7682], ["O", 0.0142, 0.9943, 0.5932], ["Sr", 0.9327, 0.7586, 0.6238], ["Sr", 0.3959, 0.4234, 0.8291], ["Sr", 0.2507, 0.4136, 0.9381], ["O", 0.2782, 0.1584, 0.7338], ["Sr", 0.8942, 0.0581, 0.6223], ["O", 0.8072, 0.8438, 0.6475], ["Sr", 0.361, 0.1023, 0.947], ["Sr", 0.7745, 0.0924, 0.831], ["Sr", 0.3275, 0.6602, 0.7028], ["O", 0.3704, 0.6555, 0.9609], ["O", 0.3317, 0.8861, 0.7965], ["O", 0.6704, 0.664, 0.8823], ["Sr", 0.2491, 0.2029, 0.8851], ["O", 0.1763, 0.3359, 0.7597], ["O", 0.8348, 0.6832, 0.9635], ["Sr", 0.3991, 0.0958, 0.8257], ["O", 0.1814, 0.9699, 0.8495], ["O", 0.4211, 0.4013, 0.9126], ["Sr", 0.6429, 0.5127, 0.9392], ["O", 0.4563, 0.4966, 0.5916], ["O", 0.3968, 0.6412, 0.749], ["O", 0.3519, 0.2417, 0.7964], ["Sr", 0.325, 0.3494, 0.6599], ["O", 0.8852, 0.2906, 0.8644], ["O", 0.2876, 0.5343, 0.6416], ["O", 0.6992, 0.0626, 0.9049], ["O", 0.0483, 0.1842, 0.6684], ["O", 0.3651, 0.7161, 0.5913], ["O", 0.713, 0.4121, 0.9039], ["Mg", 0.5736, 0.4553, 0.8855], ["Sr", 0.5231, 0.2545, 0.7265], ["Mg", 0.9816, 0.8428, 0.9439], ["O", 0.5958, 0.8189, 0.6922], ["Mg", 0.5988, 0.4591, 0.6053], ["O", 0.7371, 0.4824, 0.7023], ["Sr", 0.8724, 0.9427, 0.6892], ["Mg", 0.4858, 0.8728, 0.8122], ["Sr", 0.5674, 0.7329, 0.6355], ["Sr", 0.0848, 0.2738, 0.7151], ["Mg", 0.9311, 0.9263, 0.7468]]}, "definitions": "The barrier for holes is the channel's valence edge less the insulator's, and that for electrons is the insulator's conduction edge less the channel's. By our own rule, the glass's valence edge passes over one filled level for every 20 anions, which in oxides usually puts it 0.2 to 0.7 eV under the highest, and with nitrogen can put it further. Its conduction edge passes over up to as many empty levels that are spread over fewer than ten atoms.", "run_times": ["r²SCAN and HSE06 on the channel's crystal (4 atoms): 11 s on 16 vCPUs (Intel Xeon).", "melt, quench and vibrations of the glass with PET-MAD, 6 runs (108 atoms): 1,718 to 2,074 s each on 4 vCPUs (AMD EPYC).", "r²SCAN relaxation of the glass in the DFT code, 6 runs (108 atoms): 118 to 768 s each on 16 vCPUs (AMD EPYC, Intel Xeon).", "levels of the glass in the DFT code, once with HSE06 and twice with dielectric-dependent PBE0, 6 runs (108 atoms): 316 to 507 s each on 16 vCPUs (AMD EPYC, Intel Xeon).", "melt and quench of the insulator on the channel with PET-MAD, 10 runs (291 atoms): 641 to 1,839 s each on 16 vCPUs (AMD EPYC, Intel Xeon).", "r²SCAN relaxation of the stack in the DFT code, 10 runs (381 atoms): 611 to 1,734 s each on 16 vCPUs (AMD EPYC, Intel Xeon)."]}